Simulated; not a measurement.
{"formula": "Cu2NpRuO8", "space_group": "Cmmm", "property": "magnetic ground state among collinear orders", "method": {"name": "r²SCAN+U (U = 3 eV on Cu)", "program": "dft", "known_error": "It can choose the wrong order, or give one to a crystal that really has none, and on three antiferromagnets of divalent Cu in our tests, r²SCAN with a U made the strongest coupling 1.3 to 1.9 times the measured one."}, "notes": ["The moments are spins alone, and a site's is that within a sphere whose radius is about 0.4 of its atom's shortest bond.", "A label such as O1 counts that element's sites, in the structure's order.", "The values with spin–orbit coupling rest on a further run, with no atom moved and the spins started along c. All the others leave it out. A small change in an actinide's spin doesn't show that the coupling matters little.", "A partly filled 5f shell has several states in r²SCAN, and a calculation can end in one that is up to 0.1 eV per atom above the lowest, with another gap and another ranking of the magnetic orders.", "The moments on neptunium are the spins alone, without the orbital moment, which opposes the spin and is usually as large or larger. The real moments on neptunium, and their order, may be quite different, or they may vanish.", "r²SCAN puts the filled 5f levels of neptunium too high and the empty ones too low, so the real gap may be much wider than r²SCAN's, as it was by 1.5 to 2 eV in our tests of three dioxides.", "Where Cu is beyond divalent, the gap and the moments can be false: r²SCAN with a U gave both to LaCuO₃, whose films are paramagnetic metals (Wang et al., arXiv:2504.07369, 2025)."], "caution": "Some of these results are doubtful; see the notes after them.", "values": {"magnetic_order": "ferrimagnetic", "kind_of_order_is_decided_in_this_method": false, "net_moment_μB_per_formula_unit": 1.0, "magnetisation_T": 0.087, "site_moments_μB": {"Cu": [0.65, -0.65], "Np": 0.95, "O1": -0.04, "O3": [0.03, -0.09]}, "with_spin_orbit": {"sizes_of_spin_moments_μB": {"Cu": 0.66, "Np": 0.87}, "net_spin_moment_μB_per_formula_unit": 0.93}, "without_it_on_the_same_k_points": {"sizes_of_spin_moments_μB": {"Cu": 0.66, "Np": 0.95}, "net_spin_moment_μB_per_formula_unit": 1.0}, "list_of_orders": [{"order": "the ground state's order (spins opposed in all of the Cu–Cu pairs at 3.01 Å, all at 3.40 Å, half of the Cu–Np pairs at 3.64 Å and half at 3.66 Å)", "energy_meV_per_magnetic_atom": -7.7}, {"order": "spins opposed in all of the Cu–Cu pairs at 3.01 Å, none at 3.40 Å, none of the Cu–Np pairs at 3.64 Å and all at 3.66 Å", "energy_meV_per_magnetic_atom": -2.6}, {"order": "parallel spins", "energy_meV_per_magnetic_atom": 0}, {"order": "Cu opposed to Np (spins opposed in none of the Cu–Cu pairs at 3.01 Å, none at 3.40 Å, all of the Cu–Np pairs at 3.64 Å and all at 3.66 Å)", "energy_meV_per_magnetic_atom": 12.0}]}, "structure": {"cell": {"a": 6.487, "b": 6.441, "c": 6.417}, "sites": [["Cu", "4k", 0, 0, 0.2652], ["Np", "2b", 0.5, 0, 0], ["Ru", "2c", 0.5, 0, 0.5], ["O", "4g", 0.2062, 0, 0], ["O", "4h", 0.2259, 0, 0.5], ["O", "8n", 0, 0.295, 0.2665]], "relaxed_in": "r²SCAN+U (U = 3 eV on Cu)", "starting_structure": "a calculated one from the Alexandria database"}, "ground_state": {"method": "r²SCAN+U", "program": "dft", "energy_above_hull_meV_per_atom": 32}, "notes_on_the_results": {"notes": ["By their coarse meshes of k-points, the list's energies can be several meV off.", "The magnetic order is undecided, since most of the net moment is that of Np spins, alone or in chains or layers, on which the other spins' couplings largely cancel, and no order was obtained that differs only in that these alternate. The values are for the one that ends lowest. Spins are opposed in all of the Cu–Cu pairs at 3.01 Å and in all at 3.40 Å.", "This is the lowest state found from 14 collinear starts. The list's distances and energies, per Cu or Np atom, are from rougher runs with fewer k-points, on the structure relaxed from parallel spins. With the two compared states relaxed and with the full k-points, this state lies 8.3 meV per Cu or Np atom below parallel spins. The list leaves out further states, from +0.9 up. In the list, the states at 0 and +12.0 are metals.", "The electrons with a U may settle in several states, and this is the lowest that a search found in this cell."]}}